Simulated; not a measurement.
{"material": "amorphous SiO₂/largely crystalline HfO₂ with an oxide layer of 75% Ti and 25% Y", "family": "dipole layers between amorphous silica and largely crystalline hafnia", "design": {"dopant": "Ti", "codopant": "Y", "share": 25}, "added_cations_1e14_per_cm2": {"Ti": 5.44, "Y": 1.81}, "method": "Learned potentials made this structure. NEP89 quenched the two films, and PET-MAD relaxed them, and then, with every mass set to 25 u, melted the middle of the stack at 5000 K, held it at 3200 K for 4.5 ps, cooled it to 1400 K in 9 ps and then to 100 K, and relaxed it. r²SCAN at 500 eV (PAW, Γ point, dipole correction) then relaxed it for up to 12 steps, towards 0.12 eV/Å. Atoms tagged 0 stayed where the potentials put them, and those tagged 2 moved as one body. The undoped stacks' and crystalline oxides' values were calculated beforehand in the DFT code, with the same PAW files. A threshold shift is the vacuum step of a blank, which is the same stack with a layer of HfO₂, less this stack's.", "check_against_measurements": "This method missed its check: for six elements, differences between mean shifts were 0.32 V off, where 0.25 was allowed and predicting no change gives 0.44. That supports a large change's direction, and not its size. The other quantities are unchecked. Measured with Ti alone, in other stacks: about +0.25 V for 1 nm of its oxide (Maeng et al., Applied Physics Letters 96, 082905, 2010). Measured with Y alone, in other stacks: −0.14 V for 0.1 nm of its oxide, and −0.22 V for 0.7 nm (Zheng et al., IEEE Transactions on Electron Devices, 2022).", "limits": "There is no silicon channel, gate metal or fixed charge, and the layer was put at the interface by hand. The potentials have no explicit long-range electrostatics. PET-MAD's energies favour large dipoles more than r²SCAN's do, so it probably exaggerates differences between layers. The slab's free faces can set its gap. The melt's height is fixed by an assumed volume for each oxide, which the added thickness mostly repeats.", "note": "This is one small glass. Its step scatters from glass to glass by 0.6 to 1.2 V, depending on the layer, so only the mean of many is a prediction. A state's shares are as the DFT code divides it among the atoms, and another division would give other shares.", "zero_of_the_shifts": "The blank only adds HfO₂ to HfO₂, which should shift nothing, yet its vacuum step lies 0.26 ± 0.05 V from that of the stack with no layer, for an unknown cause. So the zero of these shifts is unsure by about that much, and those from the blank were mostly more negative than the measured ones. This layer's mean shift is negative from the blank and positive from the stack with no layer, so the calculation doesn't show which way it moves a threshold.", "threshold_shift_of_all_cells_V": {"mean": -0.105, "standard_error": 0.063, "cells": 127, "mean_from_the_stack_with_no_layer": 0.158}, "r2SCAN": {"vacuum_step_hafnia_less_silica_eV": -1.727, "slab_gap_eV": 3.748, "highest_filled_state_shares": {"O": 0.95, "Si": 0.02, "Hf": 0.01, "Ti": 0.02, "Y": 0.01}, "lowest_empty_state_shares": {"O": 0.2, "Si": 0.01, "Hf": 0.02, "Ti": 0.78, "Y": 0.0}, "threshold_shift_V": 0.759, "largest_force_left_eV_per_angstrom": 0.07, "dopants": {"Ti": {"effective_coordination_number": 4.19, "oxygen_bond_angstrom": 1.848, "share_of_its_oxygens_on_Si": 0.52, "share_of_its_oxygens_on_Hf": 0.29}, "Y": {"effective_coordination_number": 5.99, "oxygen_bond_angstrom": 2.27, "share_of_its_oxygens_on_Si": 0.27, "share_of_its_oxygens_on_Hf": 0.64}}, "Si_O_Si_bridges": 40, "oxygens_on_one_Si": 16, "O_O_bonds": 0}, "structure_from_the_learned_potentials": {"cell_angstrom": [10.5, 10.5, 29.0], "elements": "O O O Si O O Si O O Si Si Si O O Si Si O Si O Si O Si Si Si O O Si O Si O O O Si Si O O Si O O Si O O Si O O O O O O O O O O Si O Si Si O O Si O O O O O O O O Si O O O O Hf Hf O O O O O O O O Hf Hf O O Hf O O O Hf O O O O Hf Hf O O O O Hf O Hf O O O Hf O Hf Hf O O O O O Hf Hf Hf O O O Hf Hf O O Hf O Hf O O O Hf O Hf O O O O Hf O Hf O Ti Y O O O Ti O O O O Y O Ti O Ti O O Ti O O O Ti O", "tags": "01101111001111000100001000001101110101111011110100001100111001111000101021211221222121121211111111222211122221221211122112212211122222112112221111111111111111111111111", "positions_angstrom": [[9.99, 1.163, 5.352], [6.311, 1.986, 10.063], [1.867, 2.696, 12.53], [6.334, 0.602, 7.142], [10.398, 8.356, 9.325], [6.932, 6.299, 9.835], [8.262, 3.496, 11.878], [10.101, 9.036, 14.278], [8.33, 4.993, 7.844], [7.31, 4.896, 9.108], [10.493, 1.568, 9.231], [3.625, 7.604, 9.267], [7.438, 10.398, 11.156], [0.254, 3.657, 14.39], [10.016, 8.405, 7.732], [2.273, 7.023, 6.962], [2.165, 5.665, 6.064], [5.827, 6.768, 10.934], [5.89, 4.426, 8.428], [10.462, 2.546, 6.141], [2.137, 4.033, 8.133], [7.879, 7.685, 5.918], [5.656, 4.928, 15.917], [8.198, 4.75, 6.228], [9.816, 9.944, 7.232], [5.176, 10.099, 6.59], [4.969, 8.501, 6.812], [7.59, 0.715, 6.123], [6.112, 9.788, 11.877], [7.285, 6.879, 14.128], [8.616, 7.689, 7.356], [8.228, 4.827, 12.804], [0.426, 2.513, 13.185], [1.032, 9.165, 10.211], [2.608, 6.528, 8.487], [7.97, 3.977, 10.326], [9.007, 10.452, 5.907], [2.212, 0.515, 18.212], [4.303, 6.71, 10.403], [7.448, 0.837, 9.848], [3.422, 2.34, 9.754], [3.49, 7.952, 6.367], [6.897, 5.527, 13.417], [0.785, 0.212, 9.725], [8.938, 1.411, 9.649], [6.048, 8.296, 11.319], [8.546, 9.016, 5.155], [5.82, 1.348, 15.289], [6.987, 0.029, 8.507], [0.841, 7.789, 7.011], [8.214, 6.169, 5.385], [1.482, 3.083, 5.78], [0.862, 8.852, 11.824], [0.703, 8.235, 13.356], [6.249, 7.796, 6.074], [5.566, 3.624, 7.029], [2.205, 3.445, 9.629], [5.854, 5.779, 12.206], [0.79, 2.748, 9.978], [2.477, 4.132, 6.548], [10.492, 2.224, 7.724], [9.708, 2.788, 12.147], [6.222, 9.707, 13.474], [2.581, 8.758, 9.792], [7.072, 9.145, 16.172], [5.664, 2.043, 7.342], [4.088, 3.887, 6.401], [4.992, 8.235, 8.401], [2.821, 3.997, 12.29], [6.736, 4.058, 5.981], [2.45, 4.554, 10.794], [9.41, 3.754, 5.798], [3.555, 0.452, 21.831], [8.843, 0.498, 19.769], [2.142, 5.709, 22.316], [2.398, 3.911, 18.149], [2.362, 9.142, 20.099], [8.763, 2.21, 23.796], [8.765, 9.206, 23.797], [2.382, 5.819, 20.004], [1.027, 0.46, 22.031], [6.278, 3.961, 22.031], [0.705, 9.21, 23.843], [6.545, 5.817, 18.538], [10.059, 0.459, 23.423], [0.058, 7.413, 18.14], [4.931, 5.506, 19.788], [2.143, 9.209, 22.316], [0.143, 2.0, 16.492], [8.764, 5.711, 23.798], [10.176, 9.42, 19.652], [9.051, 3.954, 19.741], [7.716, 9.224, 20.193], [4.835, 9.276, 19.939], [7.738, 5.787, 20.225], [2.076, 8.018, 14.248], [3.844, 7.519, 19.666], [6.362, 2.241, 18.254], [8.806, 7.454, 21.839], [3.513, 9.207, 23.789], [8.807, 0.454, 21.84], [0.704, 2.21, 23.844], [1.153, 9.18, 18.309], [5.102, 0.59, 18.068], [1.166, 5.729, 18.28], [6.279, 0.462, 22.031], [3.554, 3.956, 21.833], [1.026, 3.959, 22.028], [4.806, 7.459, 23.418], [10.342, 4.108, 17.912], [7.395, 9.21, 22.324], [2.141, 2.21, 22.316], [10.232, 5.646, 19.865], [5.952, 2.209, 23.844], [2.613, 7.657, 17.882], [7.634, 2.202, 20.222], [10.166, 2.104, 19.555], [4.806, 0.458, 23.416], [10.059, 3.958, 23.422], [1.165, 2.282, 18.222], [2.398, 2.22, 20.173], [1.028, 7.458, 22.03], [6.28, 7.461, 22.033], [3.645, 3.962, 19.762], [4.806, 3.959, 23.417], [5.953, 5.709, 23.845], [9.727, 5.484, 15.664], [3.212, 7.432, 15.822], [4.319, 9.085, 15.739], [7.393, 2.21, 22.323], [3.512, 2.207, 23.787], [3.513, 5.71, 23.788], [0.706, 5.708, 23.843], [10.059, 7.458, 23.422], [0.108, 9.853, 16.764], [9.174, 7.479, 19.734], [3.556, 7.455, 21.832], [6.871, 5.831, 16.523], [4.942, 2.433, 19.688], [8.804, 3.958, 21.84], [7.394, 5.71, 22.325], [5.953, 9.211, 23.844], [3.76, 0.491, 19.628], [7.914, 7.397, 18.208], [4.734, 1.993, 10.961], [8.418, 7.348, 15.808], [5.379, 3.855, 17.137], [0.125, 6.696, 13.334], [4.307, 3.314, 12.177], [10.07, 0.216, 15.194], [6.186, 4.38, 14.45], [1.665, 5.962, 16.147], [7.734, 0.705, 18.142], [8.421, 0.834, 14.762], [6.41, 9.259, 18.335], [4.829, 0.253, 11.531], [7.199, 2.17, 14.494], [0.492, 1.068, 13.883], [5.811, 9.954, 15.193], [5.238, 7.382, 18.208], [8.045, 3.13, 15.856], [0.899, 5.519, 14.481], [2.418, 5.034, 13.466], [4.41, 5.917, 15.634], [7.595, 3.973, 18.424], [9.706, 3.68, 16.092], [7.195, 2.488, 12.632]]}, "structure_after_r2SCAN": {"cell_angstrom": [10.5, 10.5, 29.0], "elements": "O O O Si O O Si O O Si Si Si O O Si Si O Si O Si O Si Si Si O O Si O Si O O O Si Si O O Si O O Si O O Si O O O O O O O O O O Si O Si Si O O Si O O O O O O O O Si O O O O Hf Hf O O O O O O O O Hf Hf O O Hf O O O Hf O O O O Hf Hf O O O O Hf O Hf O O O Hf O Hf Hf O O O O O Hf Hf Hf O O O Hf Hf O O Hf O Hf O O O Hf O Hf O O O O Hf O Hf O Ti Y O O O Ti O O O O Y O Ti O Ti O O Ti O O O Ti O", "tags": "01101111001111000100001000001101110101111011110100001100111001111000101021211221222121121211111111222211122221221211122112212211122222112112221111111111111111111111111", "positions_angstrom": [[9.99, 1.163, 5.352], [6.386, 2.083, 10.011], [2.003, 2.952, 12.537], [6.334, 0.602, 7.142], [10.412, 8.401, 9.322], [6.938, 6.337, 9.768], [8.4, 3.689, 11.831], [10.143, 9.314, 14.194], [8.33, 4.993, 7.844], [7.31, 4.896, 9.108], [10.534, 1.617, 9.218], [3.628, 7.607, 9.249], [7.481, 10.499, 11.146], [0.309, 3.971, 14.312], [10.016, 8.405, 7.732], [2.273, 7.023, 6.962], [2.165, 5.665, 6.064], [5.858, 6.89, 10.843], [5.89, 4.426, 8.428], [10.462, 2.546, 6.141], [2.137, 4.033, 8.133], [7.879, 7.685, 5.918], [5.849, 5.439, 15.801], [8.198, 4.75, 6.228], [9.816, 9.944, 7.232], [5.176, 10.099, 6.59], [4.969, 8.501, 6.812], [7.59, 0.715, 6.123], [6.119, 9.894, 11.784], [7.58, 7.224, 13.894], [8.616, 7.689, 7.356], [8.428, 5.07, 12.681], [0.551, 2.794, 13.162], [1.071, 9.254, 10.118], [2.608, 6.528, 8.487], [8.068, 4.049, 10.283], [9.007, 10.452, 5.907], [2.506, 1.165, 18.042], [4.313, 6.73, 10.4], [7.486, 0.896, 9.808], [3.477, 2.434, 9.77], [3.49, 7.952, 6.367], [7.139, 5.842, 13.289], [0.871, 0.269, 9.574], [8.987, 1.439, 9.646], [6.006, 8.453, 11.115], [8.546, 9.016, 5.155], [5.888, 1.702, 14.994], [6.987, 0.029, 8.507], [0.841, 7.789, 7.011], [8.214, 6.169, 5.385], [1.482, 3.083, 5.78], [0.887, 9.134, 11.739], [0.805, 8.573, 13.265], [6.249, 7.796, 6.074], [5.566, 3.624, 7.029], [2.232, 3.501, 9.636], [5.988, 6.011, 12.179], [0.833, 2.778, 9.997], [2.477, 4.132, 6.548], [10.492, 2.224, 7.724], [9.822, 2.956, 12.122], [6.236, 9.732, 13.37], [2.602, 8.781, 9.747], [7.258, 9.626, 15.962], [5.664, 2.043, 7.342], [4.088, 3.887, 6.401], [4.992, 8.235, 8.401], [2.945, 4.241, 12.222], [6.736, 4.058, 5.981], [2.464, 4.687, 10.724], [9.41, 3.754, 5.798], [3.863, 1.148, 21.633], [9.176, 1.158, 19.582], [2.45, 6.405, 22.118], [2.687, 4.584, 17.976], [2.664, 9.767, 19.892], [9.071, 2.906, 23.597], [9.073, 9.902, 23.598], [2.688, 6.477, 19.845], [1.335, 1.156, 21.832], [6.586, 4.657, 21.833], [1.013, 9.906, 23.644], [6.834, 6.515, 18.38], [10.367, 1.155, 23.224], [0.354, 8.058, 17.986], [5.236, 6.188, 19.624], [2.451, 9.905, 22.118], [0.335, 2.566, 16.487], [9.072, 6.407, 23.6], [10.5, 10.103, 19.435], [9.356, 4.625, 19.567], [8.035, 9.888, 19.994], [5.132, 9.962, 19.735], [8.04, 6.495, 20.044], [2.217, 8.528, 14.085], [4.134, 8.182, 19.477], [6.738, 2.894, 18.079], [9.114, 8.15, 21.64], [3.821, 9.903, 23.591], [9.115, 1.151, 21.641], [1.012, 2.906, 23.645], [1.487, 9.801, 18.127], [5.44, 1.27, 17.872], [1.434, 6.357, 18.15], [6.587, 1.158, 21.832], [3.862, 4.652, 21.634], [1.334, 4.655, 21.83], [5.114, 8.155, 23.219], [10.612, 4.72, 17.794], [7.703, 9.906, 22.125], [2.449, 2.906, 22.117], [10.528, 6.315, 19.712], [6.26, 2.906, 23.646], [2.873, 8.185, 17.68], [7.931, 2.868, 20.005], [10.481, 2.771, 19.454], [5.114, 1.154, 23.218], [10.367, 4.655, 23.224], [1.475, 2.943, 18.111], [2.708, 2.91, 19.978], [1.336, 8.155, 21.831], [6.588, 8.157, 21.834], [3.984, 4.625, 19.554], [5.114, 4.655, 23.218], [6.261, 6.405, 23.646], [9.843, 5.851, 15.539], [3.36, 7.888, 15.612], [4.418, 9.564, 15.675], [7.701, 2.906, 22.124], [3.82, 2.903, 23.588], [3.821, 6.406, 23.589], [1.014, 6.404, 23.644], [10.367, 8.154, 23.223], [0.398, 10.396, 16.581], [9.464, 8.162, 19.533], [3.864, 8.151, 21.633], [7.036, 6.4, 16.359], [5.256, 3.083, 19.516], [9.112, 4.654, 21.641], [7.702, 6.406, 22.126], [6.261, 9.908, 23.645], [4.1, 1.186, 19.416], [8.217, 8.038, 17.987], [4.823, 2.163, 10.939], [8.627, 7.818, 15.577], [5.57, 4.407, 17.038], [0.296, 7.017, 13.262], [4.43, 3.569, 12.097], [10.158, 0.527, 15.048], [6.451, 4.765, 14.409], [1.804, 6.469, 15.971], [8.084, 1.324, 17.95], [8.565, 1.299, 14.635], [6.722, 9.93, 18.138], [4.874, 0.42, 11.509], [7.297, 2.602, 14.446], [0.688, 1.342, 13.851], [5.906, 10.32, 15.014], [5.537, 8.064, 18.052], [8.093, 3.44, 16.0], [1.021, 5.817, 14.391], [2.54, 5.32, 13.369], [4.603, 6.397, 15.428], [7.89, 4.682, 18.264], [9.79, 4.074, 16.087], [7.277, 2.776, 12.588]]}, "run_times": ["melt and quench of 2 cells with the learned potential PET-MAD, 64 runs (167 atoms): 3,027 to 7,310 s each on 4 vCPUs (AMD EPYC, Intel Xeon).", "r²SCAN relaxation, 128 runs (167 atoms): 113 to 884 s each on 16 vCPUs (AMD EPYC, Intel Xeon).", "HSE06 single point, 4 runs (167 atoms): 478 to 940 s each on 16 vCPUs (AMD EPYC, Intel Xeon)."]}